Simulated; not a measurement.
{"formula": "TiNbIn", "space_group": "C2/m", "property": "Bader charges", "method": {"name": "r²SCAN, with Bader's analysis of the density", "program": "our DFT code", "known_error": "In our tests on over 100 crystals, our DFT code's and VASP's mean charges of an element differed by 0.01 e in the median, and by about 0.3 e at most, in perchlorates, where our DFT code's match a calculation with all the electrons."}, "notes": ["A Bader charge is not an oxidation state: in a salt it's usually smaller, and in an alloy it also counts how the atoms share the space.", "Our own script averages the atoms' charges, and gives any maximum of the density on a bond between two like atoms of a non-metal or metalloid to those atoms.", "Electrons between the atoms, as in an electride, count as an atom's unless the density has a maximum there."], "caution": "The crystal's structure or ground state is in some doubt; see the notes after the results.", "structure": {"cell": {"a": 10.631, "b": 3.495, "c": 6.39, "beta": 107.44}, "sites": [["Ti", "4i", 0.0081, 0, 0.227], ["Nb", "4i", 0.3373, 0, 0.9264], ["In", "4i", 0.3381, 0, 0.409]], "relaxed_in": "r²SCAN", "starting_structure": "a calculated one from the Alexandria database"}, "values": {"mean_charges_e": {"Ti": 0.86, "Nb": -0.18, "In": -0.68}, "mean_basin_volumes_Å3": {"Ti": 12.9, "Nb": 20.2, "In": 23.5}}, "ground_state": {"method": "r²SCAN", "program": "our DFT code", "energy_above_hull_meV_per_atom": 39, "magnetic_order": "none"}, "notes_on_the_results": {"notes": ["The remaining notes are on the crystal's structure and ground state.", "The crystal lies 39 meV per atom above another structure of this formula, one built by analogy with a form of TiNbGa, in space group P6_3/mmc."]}, "run_times": {"this_property": ["Our DFT code, r²SCAN single point with Bader charges (6 atoms, 784 k-points): 31 s on 4 vCPUs (AMD EPYC)."]}}